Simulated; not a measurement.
{"formula": "Mg3CdO4", "space_group": "Pmn2_1", "property": "lattice thermal conductivity", "of": {"temperature_K": 600}, "method": {"name": "the phonons' Boltzmann equation with three-phonon, four-phonon and isotope scattering, and wave-like tunnelling between branches, on forces from r²SCAN", "program": "The DFT code, phono3py 4.13 and FourPhonon 1.3, with our own scripts for the force constants", "known_error": "In our test of r²SCAN near 300 K on 44 crystals that are bonded in three dimensions, it lay typically 13% above single crystals' measured values and 50% above polycrystals', and one in ten was off by a factor of 2."}, "notes": ["Mg and Cd are ordered here on sites with like surroundings, over which a real sample may mix them at random. The conductivity is the ordered model's. Scattering by disorder is left out, so the disordered alloy's may be several times lower, above all where it mixes unlike masses.", "The conductivity is a mean over directions, for the perfect lattice as it is at 0 K, whether or not that survives to this temperature.", "The force constants were fitted to the forces in 86 randomly displaced supercells, with Born charges found by perturbation theory with r²SCAN.", "The strongest bonds set the cubic forces' share, which says little of a loosely held atom.", "The carriers' medians are weighted by the heat that each mode carries, and that of the free path needn't be the product of the other two. These medians follow whichever modes still carry the heat, so more scattering can raise them.", "Branches are counted from the lowest at each wavevector.", "The phonons' mesh has 441 wavevectors, and a listed mode's share of the heat is that of all its equivalent wavevectors together. The modes nearest Γ also stand for the longer waves that the mesh misses, so their shares, and those of the lowest frequencies, depend on the mesh.", "Tunnelling between branches is in the conductivity, and is left out of the shares of the heat and of the medians.", "The grains' walls are taken to scatter every phonon. The values by axis within one grain have the bulk crystal's tunnelling.", "An element's sites are numbered in the order in which the structure lists them.", "Wavevectors q are in the reciprocal axes of the conventional cell.", "The remaining notes are on the crystal's structure and ground state.", "The gap in r²SCAN is typically 20 to 30% too narrow, by our tests."], "caution": "The crystal's structure or ground state is in some doubt; see the notes after the results.", "structure": {"cell": {"a": 6.705, "b": 5.798, "c": 5.269}, "sites": [["Mg", "2a", 0, 0.1748, 0], ["Mg", "4b", 0.2488, 0.6642, 0.0006], ["Cd", "2a", 0, 0.8355, 0.5057], ["O", "2a", 0, 0.1978, 0.6256], ["O", "2a", 0, 0.8402, 0.0797], ["O", "4b", 0.2311, 0.3457, 0.127]], "relaxed_in": "r²SCAN", "starting_structure": "a calculated one from the Alexandria database"}, "values": {"conductivity_W_per_m_K": 9.7, "conductivity_by_axis_W_per_m_K": {"a": 9.3, "b": 8.4, "c": 11}, "isotopically_pure_conductivity_W_per_m_K": 9.8, "conductivity_in_100_nm_grains_W_per_m_K": 5.8, "conductivity_by_axis_within_one_100_nm_grain_W_per_m_K": {"a": 5.6, "b": 4.6, "c": 7.1}, "frequency_below_which_heat_is_carried_in_100_nm_grains_cm-1": {"50%": 144, "90%": 316}, "percent_of_heat_by_the_lowest_three_branches_in_100_nm_grains": 46, "lattice_thermal_diffusivity_mm2_per_s": 3.2, "isochoric_heat_capacity_MJ_per_m3_K": 3.0, "heat_carriers": {"median_free_path_nm": 70, "median_speed_km_per_s": 3.0, "median_lifetime_ps": 21, "percent_of_heat_capacity_that_carries_half_the_heat": 0.52}, "frequency_below_which_heat_is_carried_cm-1": {"50%": 56, "90%": 273}, "percent_of_heat_by_frequency_cm-1": {"0 to 50": 42, "50 to 100": 28, "100 to 150": 1, "150 to 200": 7, "200 to 250": 10, "250 to 300": 7, "300 to 350": 3, "over 350": 4}, "percent_of_heat_by_branch": {"1": 27, "2": 26, "3": 15, "4": 1, "5": 1, "6": 1, "7 to 48": 30}, "modes_that_carry_the_most_heat": [{"branch": 2, "at": "q = (1/7, 1/7, 1/9)", "equivalent_wavevectors": 8, "frequency_cm-1": 41, "speed_km_per_s": 3.0, "lifetime_ps": 62, "percent_of_heat": 3.3}, {"branch": 3, "at": "q = (1/7, 0, 0)", "equivalent_wavevectors": 2, "frequency_cm-1": 46, "speed_km_per_s": 6.1, "lifetime_ps": 46, "percent_of_heat": 3.0}, {"branch": 1, "at": "q = (0, 1/7, 1/9)", "equivalent_wavevectors": 4, "frequency_cm-1": 34, "speed_km_per_s": 3.0, "lifetime_ps": 87, "percent_of_heat": 2.7}, {"branch": 3, "at": "q = (0, 1/7, 0)", "equivalent_wavevectors": 2, "frequency_cm-1": 53, "speed_km_per_s": 6.0, "lifetime_ps": 35, "percent_of_heat": 2.7}, {"branch": 2, "at": "q = (0, 0, 1/9)", "equivalent_wavevectors": 2, "frequency_cm-1": 23, "speed_km_per_s": 3.2, "lifetime_ps": 150, "percent_of_heat": 2.7}, {"branch": 1, "at": "q = (1/7, 0, 1/9)", "equivalent_wavevectors": 4, "frequency_cm-1": 32, "speed_km_per_s": 3.1, "lifetime_ps": 83, "percent_of_heat": 2.5}, {"branch": 1, "at": "q = (1/7, 1/7, 0)", "equivalent_wavevectors": 4, "frequency_cm-1": 34, "speed_km_per_s": 3.0, "lifetime_ps": 82, "percent_of_heat": 2.5}, {"branch": 2, "at": "q = (0, 1/7, 0)", "equivalent_wavevectors": 2, "frequency_cm-1": 28, "speed_km_per_s": 3.4, "lifetime_ps": 98, "percent_of_heat": 2.4}], "heat_capacity_weighted_anharmonic_linewidth_percent_of_frequency": 1.8, "cubic_forces_at_classical_thermal_displacements_percent_of_harmonic": 27, "four_phonon_percent_of_heat_carrying_phonons_scattering": 12, "tunnelling_percent_of_conductivity": 5}, "ground_state": {"method": "r²SCAN", "program": "dft", "energy_above_hull_meV_per_atom": 106, "magnetic_order": "none"}, "notes_on_the_results": {"notes": ["The conductivity would be 14% higher without four-phonon scattering, and 1% lower in the relaxation-time approximation.", "Our own correction for the longest sound waves, which phono3py's mesh samples poorly, gives 16% of the conductivity.", "Tunnelling isn't calculated again for the mean values without four-phonon scattering, with one isotope of each element and in grains, but is held at 0.53 W/(m K).", "By the fitted force constants, the lowest optical mode at Γ is 86 cm⁻¹, moving the atoms mostly along a, with 82% of its kinetic energy on Cd and 12% on O (11% on O3); and the lowest mode of the waves that double the cell, at q = (0, 1/2, 0), is 61 cm⁻¹, moving the atoms mostly along a, with 67% of its kinetic energy on Cd, 17% on O (11% on O3) and 15% on Mg (12% on Mg2).", "A separate calculation of its harmonic spectrum, by frozen waves, found no imaginary mode at its own wavevectors.", "The remaining notes are on the crystal's structure and ground state.", "Another structure of this formula, one built by analogy with a form of Ca₃CdO₄, in space group Cmmm, lies 29 meV per atom below the crystal."]}, "run_times": {"this_property": ["Drawing of randomly displaced supercells: 1 s on 4 vCPUs (AMD EPYC).", "r²SCAN single point, 58 runs: from 8 s (64 atoms, 2×2×2 k-mesh) to 20 s (80 atoms, 2×2×2 k-mesh) on 16 vCPUs (AMD EPYC), summing to 12 min.", "r²SCAN single point, 32 runs: from 16 s (48 atoms, 6 k-points) to 23 s (48 atoms, 2×2×2 k-mesh) on 4 vCPUs (AMD EPYC), summing to 10 min.", "r²SCAN DFPT permittivity and Born charges with their ground state (16 atoms, 72 k-points, further k-points of its own for the field's response): 16 s on 16 vCPUs (AMD EPYC).", "phono3py and FourPhonon, phonon Boltzmann transport with three-phonon scattering and randomly sampled four-phonon processes, after a fit of force constants to given forces (16 atoms, 441 three-phonon q-points): 3.5 min on 16 vCPUs (AMD EPYC).", "Together these used 4.9 vCPU-hours."]}}